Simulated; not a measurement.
{"formula": "Tl2LaAcS4", "space_group": "P2/m", "property": "effective masses", "method": {"name": "r²SCAN+rVV10 without spin–orbit coupling or phonons, as the bare bands' conductivity masses, averaged over each edge's carriers at 300 K", "program": "The DFT code and BoltzTraP2 26.3.1", "known_error": "In our tests against HSE06 with spin–orbit coupling, r²SCAN's mean masses were 8% off for the electrons of 12 semiconductors and 13% off for the holes of nine, which were mostly too light."}, "notes": ["A carrier's mass is the harmonic mean over directions.", "The distance to the next band is the least at one k-point, among the states within 0.1 eV of the edge.", "Spin–orbit coupling on its heavy atoms can change the masses markedly.", "Coordinates of k are in the reciprocal axes of the conventional cell.", "The remaining notes are on the crystal's structure and ground state.", "The gap in r²SCAN+rVV10 is typically 20 to 30% too narrow, by our tests."], "structure": {"cell": {"a": 7.506, "b": 4.332, "c": 7.754, "beta": 108.81}, "sites": [["Tl", "1a", 0, 0, 0], ["Tl", "1e", 0.5, 0.5, 0], ["La", "1f", 0, 0.5, 0.5], ["Ac", "1g", 0.5, 0, 0.5], ["S", "2m", 0.2298, 0, 0.7099], ["S", "2n", 0.2551, 0.5, 0.2869]], "relaxed_in": "r²SCAN+rVV10", "starting_structure": "a calculated one from the Alexandria database"}, "values": {"electron_mass_mₑ": 1.5, "electron_masses_by_direction_mₑ": {"at 6° from a": 1.3, "along b": 1.7, "at 6° from the normal to the ab plane": 1.8}, "electron_density_of_states_mass_mₑ": 2.5, "effective_density_of_conduction_states_at_300_K_per_cm3": 9.9e+19, "conduction_bottom_at": "zone-boundary point k = (0.5, 0.5, −0.5)", "distance_to_the_next_conduction_band_eV": 0.03, "hole_mass_mₑ": 0.44, "hole_masses_by_direction_mₑ": {"normal to the ab plane": 0.3, "along b": 0.58, "along a": 0.59}, "hole_density_of_states_mass_mₑ": 0.45, "effective_density_of_valence_states_at_300_K_per_cm3": 7.5e+18, "valence_top_at": "zone-boundary point k = (0, 0, 0.5)", "distance_to_the_next_valence_band_eV": 0.34}, "ground_state": {"method": "r²SCAN+rVV10", "program": "dft", "energy_above_hull_meV_per_atom": 30, "magnetic_order": "none"}, "run_times": {"this_property": ["r²SCAN+rVV10 single point with band energies, 5 runs (8 atoms, 36 k-points): from 8 s (bands at 72 k-points) to 20 s (bands at 320 k-points) on 16 vCPUs, summing to 57 s.", "BoltzTraP2, band interpolation and Boltzmann transport (8 atoms, 6 bands, 575 irreducible k-points): 6 s on 4 vCPUs (AMD EPYC).", "Together these used 16 vCPU-minutes."]}}